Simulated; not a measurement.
{"formula": "Rb4RuO4", "space_group": "I4/m", "property": "band gap", "method": {"name": "HSE06, without phonons or spin–orbit coupling", "program": "dft", "known_error": "In our one test on a magnet of a 4d or 5d metal HSE06's gap was about 2 eV wider than the measured one, and in 44 magnetic insulators of 3d metals it missed by 0.7 eV on average."}, "notes": ["Whether the gap is direct is judged in the zone of the magnetic cell, which is twice as large as the crystal's primitive cell and folds its bands.", "The remaining notes are on the crystal's structure and ground state.", "r²SCAN can choose the wrong magnetic order, or give one to a crystal that really has none."], "caution": "The crystal's structure or ground state is in some doubt; see the notes after the results.", "structure": {"cell": {"a": 8.136, "c": 5.655}, "sites": [["Rb", "8h", 0.2059, 0.4034, 0], ["Ru", "2a", 0, 0, 0], ["O", "8h", 0.0703, 0.7776, 0]], "relaxed_in": "r²SCAN", "starting_structure": "a calculated one from the Alexandria database"}, "values": {"band_gap_eV": 2.19, "gap_type": "indirect, but nearly direct", "least_direct_gap_eV": 2.2}, "ground_state": {"method": "r²SCAN", "program": "dft", "energy_above_hull_meV_per_atom": 0, "band_gap_eV": 0.84, "magnetic_order": "antiferromagnetic"}, "notes_on_the_results": {"notes": ["The remaining notes are on the crystal's structure and ground state.", "The ground state leaves out spin–orbit coupling, which is strong on Ru, and can change or remove the moments, and with them the order and any gap."]}, "run_times": {"this_property": ["HSE06 single point with band energies (18 atoms, 24 k-points, bands at 8 k-points, spin-polarised): 1.7 min on 16 vCPUs (Intel Xeon)."]}}